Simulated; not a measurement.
{"formula": "Fe6Pd12Pt", "space_group": "R-3", "property": "magnetic ground state among collinear orders", "method": {"name": "r²SCAN", "program": "dft", "known_error": "On metals of V to Ni other than oxides and halides in our tests, it told rightly whether a magnet has a net moment or is an antiferromagnet in 82 of 96, made strong magnets' net moments 14% too large on average, and gave moments to 13 of 22 that have no magnetic order. Its competing phases and elements may have used any of our builds. Put on one zero, their energies agreed within 0.13 meV per atom in nine of ten, but about one magnetic run in fifty ended in another state."}, "notes": ["The moments are spins alone, and a site's is that within a sphere whose radius is about 0.4 of its atom's shortest bond.", "A label such as Pd1 counts that element's sites, in the structure's order.", "The values with spin–orbit coupling rest on a further run, with no atom moved and the spins started along c. All the others leave it out.", "Moments that are too large can reverse the polarisation's sign, as they do in iron.", "r²SCAN puts the magnetic metals Cr, Fe and Co too low in energy beside many of their compounds, so one that has been made can seem unstable, most of all where that element is among its competing phases.", "In our tests r²SCAN made most magnetic metals' net moments too large, a few by over half. A weak moment can be several times too large, and even a large one may not be real."], "caution": "Some of these results are doubtful; see the notes after them.", "values": {"magnetic_order": "ferromagnetic", "kind_of_order_is_decided_in_this_method": true, "net_moment_μB_per_formula_unit": 23.71, "magnetisation_T": 1.02, "site_moments_μB": {"Fe": 3.38, "Pd1": 0.32, "Pd2": 0.33, "Pt": 0.26}, "spin_polarisation_at_fermi_level_percent": -60, "with_spin_orbit": {"sizes_of_spin_moments_μB": {"Fe": 3.38, "Pd": 0.32, "Pt": 0.24}, "net_spin_moment_μB_per_formula_unit": 23.69}, "without_it_on_the_same_k_points": {"sizes_of_spin_moments_μB": {"Fe": 3.38, "Pd": 0.33, "Pt": 0.24}, "net_spin_moment_μB_per_formula_unit": 23.73}, "list_of_orders": [{"order": "parallel spins", "energy_meV_per_magnetic_atom": 0}, {"order": "spins opposed in 1/3 of the Fe–Fe pairs at 2.70 Å and 1/3 at 2.86 Å", "energy_meV_per_magnetic_atom": 84}, {"order": "spins opposed in 1/6 of the Fe–Fe pairs at 2.70 Å and 1/3 at 2.86 Å", "energy_meV_per_magnetic_atom": 90}, {"order": "spins opposed in 1/3 of the Fe–Fe pairs at 2.70 Å and none at 2.86 Å", "energy_meV_per_magnetic_atom": 91}, {"order": "spins opposed in all of the Fe–Fe pairs at 2.70 Å and all at 2.86 Å", "energy_meV_per_magnetic_atom": 159}]}, "structure": {"cell": {"a": 11.889, "c": 6.647}, "sites": [["Fe", "18f", 0.0286, 0.2772, 0.3389], ["Pd", "18f", 0.0078, 0.1409, 0.662], ["Pd", "18f", 0.066, 0.5585, 0.672], ["Pt", "3a", 0, 0, 0]], "relaxed_in": "r²SCAN", "starting_structure": "a calculated one from the Alexandria database"}, "ground_state": {"method": "r²SCAN", "program": "dft", "energy_above_hull_meV_per_atom": 54}, "notes_on_the_results": {"notes": ["By their coarse meshes of k-points, the list's energies can be several meV off.", "The polarisation is averaged over about 0.1 eV, and is negative since it favours the minority spin.", "This is the lowest state found from 12 collinear starts. The list's distances and energies, per Fe, are from rougher runs with fewer k-points, on the structure relaxed from parallel spins. With the two compared states relaxed and with the full k-points, the best other state lies 62 meV per Fe higher. The list leaves out further states, from +114 up.", "The best other state, which lay at +84 meV per Fe in the rougher runs, has relaxed into a structure that differs from the ground state's by a strain of up to 1.7% and shifts of up to 0.10 Å. A start with parallel spins that is relaxed from there reaches no clearly lower form."]}}